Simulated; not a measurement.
{"material": "amorphous SiO₂/largely crystalline HfO₂ with an oxide layer of 50% Sr and 50% Zr", "family": "dipole layers between amorphous silica and largely crystalline hafnia", "design": {"dopant": "Zr", "codopant": "Sr", "share": 50}, "added_cations_1e14_per_cm2": {"Sr": 3.63, "Zr": 3.63}, "method": "Learned potentials made this structure. NEP89 quenched the two films, and PET-MAD relaxed them, and then, with every mass set to 25 u, melted the middle of the stack at 5000 K, held it at 3200 K for 4.5 ps, cooled it to 1400 K in 9 ps and then to 100 K, and relaxed it. r²SCAN at 500 eV (PAW, Γ point, dipole correction) then relaxed it for up to 12 steps, towards 0.12 eV/Å. Atoms tagged 0 stayed where the potentials put them, and those tagged 2 moved as one body. The undoped stacks' and crystalline oxides' values were calculated beforehand in the DFT code, with the same PAW files. A threshold shift is the vacuum step of a blank, which is the same stack with a layer of HfO₂, less this stack's.", "check_against_measurements": "This method missed its check: for six elements, differences between mean shifts were 0.32 V off, where 0.25 was allowed and predicting no change gives 0.44. That supports a large change's direction, and not its size. The other quantities are unchecked. Measured with Sr alone, in other stacks: the most negative of five caps of unknown dose (Kirsch et al., Applied Physics Letters, 2008), whose shifts were 0.25 to 0.6 V in size (Sivasubramani et al., VLSI Symposium 2007). No measured shift was compared for Zr.", "limits": "There is no silicon channel, gate metal or fixed charge, and the layer was put at the interface by hand. The potentials have no explicit long-range electrostatics. PET-MAD's energies favour large dipoles more than r²SCAN's do, so it probably exaggerates differences between layers. The slab's free faces can set its gap. The melt's height is fixed by an assumed volume for each oxide, which the added thickness mostly repeats.", "note": "This is one small glass. Its step scatters from glass to glass by 0.6 to 1.2 V, depending on the layer, so only the mean of many is a prediction. A state's shares are as the DFT code divides it among the atoms, and another division would give other shares.", "zero_of_the_shifts": "The blank only adds HfO₂ to HfO₂, which should shift nothing, yet its vacuum step lies 0.26 ± 0.05 V from that of the stack with no layer, for an unknown cause. So the zero of these shifts is unsure by about that much, and those from the blank were mostly more negative than the measured ones.", "threshold_shift_of_all_cells_V": {"mean": -0.602, "standard_error": 0.078, "cells": 128, "mean_from_the_stack_with_no_layer": -0.338}, "r2SCAN": {"vacuum_step_hafnia_less_silica_eV": 0.262, "slab_gap_eV": 3.085, "highest_filled_state_shares": {"O": 0.95, "Si": 0.0, "Hf": 0.04, "Zr": 0.0, "Sr": 0.0}, "lowest_empty_state_shares": {"O": 0.36, "Si": 0.13, "Hf": 0.0, "Zr": 0.51, "Sr": 0.0}, "threshold_shift_V": -1.029, "largest_force_left_eV_per_angstrom": 0.052, "dopants": {"Sr": {"effective_coordination_number": 4.89, "oxygen_bond_angstrom": 2.524, "share_of_its_oxygens_on_Si": 0.39, "share_of_its_oxygens_on_Hf": 0.72}, "Zr": {"effective_coordination_number": 5.14, "oxygen_bond_angstrom": 2.082, "share_of_its_oxygens_on_Si": 0.57, "share_of_its_oxygens_on_Hf": 0.48}}, "Si_O_Si_bridges": 41, "oxygens_on_one_Si": 14, "O_O_bonds": 0}, "structure_from_the_learned_potentials": {"cell_angstrom": [10.5, 10.5, 29.0], "elements": "O Si Si O O Si Si O O Si O O O O O O Si Si O O O O O Si O O O O O Si O O Si Si Si O O O O O Si O Si O O Si O Si O O O O O O Si Si Si O Si O Si O O O O O Si Si Si O O O O O Hf O O O O O Hf O Hf O Hf O O O O Hf O O O O O Hf O Hf Hf O Hf O O Hf Hf O O O O Hf O O Hf O O Hf Hf O Hf Hf O Hf Hf O O O Hf O O O O Hf O Hf O O Hf Hf O O O O O O Zr O O O Sr O O O Sr Zr O O O Zr Zr Sr O O Sr O", "tags": "10001001011011011111001100001111101001110010110010011001110010110010011122221221212122121122222112222121121211221221121211111121211221122211111111111111111111111111", "positions_angstrom": [[3.714, 1.2, 9.246], [0.858, 0.258, 6.606], [0.683, 7.931, 6.259], [0.767, 7.976, 7.889], [7.416, 3.386, 12.368], [5.648, 7.048, 6.513], [1.409, 3.101, 6.672], [5.012, 2.242, 11.941], [6.904, 7.275, 5.461], [4.167, 3.621, 11.618], [9.545, 9.772, 12.612], [8.52, 2.298, 8.134], [7.055, 0.892, 13.022], [2.032, 2.034, 13.904], [2.857, 6.079, 7.978], [4.693, 6.707, 13.171], [5.46, 6.574, 14.677], [6.644, 1.998, 11.933], [9.556, 7.482, 11.172], [2.225, 8.503, 9.735], [10.346, 3.455, 6.413], [1.143, 9.414, 5.725], [3.152, 3.514, 10.362], [9.251, 9.061, 11.243], [4.306, 6.373, 5.857], [8.108, 4.556, 6.912], [7.948, 8.412, 7.545], [8.141, 2.042, 5.661], [4.916, 9.727, 11.624], [7.873, 2.712, 9.546], [0.614, 9.944, 18.132], [0.805, 6.096, 9.81], [4.741, 6.373, 11.586], [8.178, 8.204, 5.925], [6.107, 8.95, 10.84], [1.36, 10.481, 8.129], [1.685, 6.778, 5.731], [1.69, 1.325, 10.548], [5.93, 9.547, 9.366], [2.521, 10.142, 14.969], [8.206, 0.493, 6.214], [6.148, 6.028, 7.661], [9.039, 3.616, 12.041], [6.993, 0.261, 7.309], [3.422, 3.979, 13.002], [1.67, 0.431, 13.825], [1.627, 2.932, 8.259], [8.802, 3.104, 6.738], [10.168, 9.555, 9.932], [5.395, 8.51, 7.242], [6.852, 3.969, 9.164], [9.152, 2.95, 10.539], [3.337, 6.491, 10.7], [9.749, 0.4, 6.729], [2.838, 5.842, 6.384], [2.49, 2.279, 9.505], [9.721, 6.1, 10.368], [9.513, 5.126, 11.659], [6.639, 9.308, 7.978], [1.596, 1.596, 6.038], [3.145, 3.162, 14.38], [2.412, 4.269, 6.099], [5.829, 7.354, 10.893], [6.985, 1.639, 10.376], [9.667, 7.594, 5.735], [8.064, 9.692, 5.22], [2.3, 6.666, 9.464], [0.899, 9.18, 8.98], [7.376, 5.182, 8.23], [8.609, 5.883, 9.164], [9.795, 3.145, 13.362], [5.187, 4.842, 11.345], [4.556, 6.54, 21.969], [4.226, 8.289, 23.78], [3.077, 10.04, 23.354], [7.035, 4.79, 23.734], [8.349, 8.288, 19.803], [9.479, 8.292, 23.777], [7.078, 10.043, 21.774], [2.142, 4.065, 15.307], [0.414, 1.29, 22.247], [8.237, 8.826, 14.944], [5.67, 4.789, 22.255], [3.558, 6.489, 18.403], [3.08, 3.039, 23.351], [1.783, 4.795, 23.73], [2.544, 3.982, 18.108], [7.083, 6.534, 21.772], [10.354, 2.968, 18.546], [7.227, 10.17, 19.609], [4.554, 3.04, 21.961], [4.552, 10.042, 21.969], [9.805, 6.543, 21.964], [1.781, 1.29, 23.72], [9.478, 4.795, 23.78], [2.021, 10.14, 19.653], [8.976, 1.625, 15.933], [8.334, 6.54, 23.357], [5.668, 1.292, 22.259], [9.476, 1.286, 23.775], [8.332, 3.041, 23.362], [6.948, 5.956, 14.622], [1.828, 3.044, 21.768], [1.644, 2.903, 19.56], [4.594, 8.255, 18.651], [7.084, 3.04, 21.776], [3.144, 8.39, 20.098], [9.804, 3.044, 21.972], [2.996, 1.364, 19.398], [9.827, 1.095, 17.804], [9.798, 10.04, 21.959], [7.037, 8.289, 23.726], [2.969, 5.446, 16.704], [1.828, 10.037, 21.767], [1.832, 6.539, 21.767], [6.98, 3.098, 19.566], [7.221, 6.521, 19.499], [4.223, 1.294, 23.78], [6.894, 9.005, 16.463], [3.08, 6.539, 23.355], [0.994, 1.665, 16.703], [9.989, 4.928, 18.216], [1.999, 6.676, 19.732], [5.863, 8.256, 20.195], [0.836, 4.865, 20.091], [0.587, 1.135, 20.134], [0.419, 4.794, 22.253], [9.9, 4.42, 16.225], [1.785, 8.292, 23.724], [8.726, 6.582, 17.834], [0.611, 8.215, 20.064], [8.332, 10.039, 23.356], [7.034, 1.294, 23.735], [9.822, 8.227, 18.364], [0.149, 0.579, 14.326], [4.225, 4.786, 23.774], [0.418, 8.293, 22.249], [5.666, 8.291, 22.255], [8.479, 9.763, 17.747], [5.949, 1.292, 20.139], [5.955, 4.871, 20.119], [8.378, 4.683, 19.413], [6.226, 7.272, 17.853], [5.835, 9.893, 18.104], [1.762, 8.928, 16.384], [8.315, 1.379, 19.219], [4.404, 2.446, 15.061], [2.395, 7.154, 15.883], [9.286, 6.595, 15.003], [7.651, 9.22, 11.086], [5.421, 8.116, 15.267], [3.146, 9.51, 17.812], [4.843, 10.361, 14.017], [3.136, 10.381, 10.651], [10.403, 8.328, 16.323], [0.818, 6.541, 18.096], [6.263, 3.078, 17.772], [8.572, 0.14, 14.299], [0.229, 2.738, 15.27], [6.68, 3.572, 15.511], [4.641, 5.472, 15.615], [2.334, 10.29, 12.496], [4.483, 1.478, 17.538], [6.606, 0.224, 15.585]]}, "structure_after_r2SCAN": {"cell_angstrom": [10.5, 10.5, 29.0], "elements": "O Si Si O O Si Si O O Si O O O O O O Si Si O O O O O Si O O O O O Si O O Si Si Si O O O O O Si O Si O O Si O Si O O O O O O Si Si Si O Si O Si O O O O O Si Si Si O O O O O Hf O O O O O Hf O Hf O Hf O O O O Hf O O O O O Hf O Hf Hf O Hf O O Hf Hf O O O O Hf O O Hf O O Hf Hf O Hf Hf O Hf Hf O O O Hf O O O O Hf O Hf O O Hf Hf O O O O O O Zr O O O Sr O O O Sr Zr O O O Zr Zr Sr O O Sr O", "tags": "10001001011011011111001100001111101001110010110010011001110010110010011122221221212122121122222112222121121211221221121211111121211221122211111111111111111111111111", "positions_angstrom": [[3.717, 1.152, 9.139], [0.858, 0.258, 6.606], [0.683, 7.931, 6.259], [0.767, 7.976, 7.889], [7.422, 3.348, 12.312], [5.648, 7.048, 6.513], [1.409, 3.101, 6.672], [5.032, 2.198, 11.824], [6.904, 7.275, 5.461], [4.212, 3.592, 11.516], [9.548, 9.858, 12.506], [8.52, 2.298, 8.134], [7.059, 0.845, 12.945], [2.051, 1.946, 13.758], [2.857, 6.079, 7.978], [4.695, 6.684, 13.063], [5.491, 6.522, 14.538], [6.661, 1.953, 11.877], [9.627, 7.489, 11.177], [2.213, 8.482, 9.727], [10.346, 3.455, 6.413], [1.143, 9.414, 5.725], [3.239, 3.506, 10.233], [9.258, 9.061, 11.197], [4.306, 6.373, 5.857], [8.108, 4.556, 6.912], [7.948, 8.412, 7.545], [8.141, 2.042, 5.661], [4.935, 9.664, 11.615], [7.882, 2.721, 9.536], [0.632, 9.834, 17.897], [0.791, 6.065, 9.793], [4.749, 6.334, 11.498], [8.178, 8.204, 5.925], [6.107, 8.901, 10.802], [1.36, 10.481, 8.129], [1.685, 6.778, 5.731], [1.765, 1.335, 10.539], [5.925, 9.571, 9.356], [2.585, 10.074, 14.819], [8.206, 0.493, 6.214], [6.148, 6.028, 7.661], [9.047, 3.594, 12.005], [6.993, 0.261, 7.309], [3.424, 3.925, 12.874], [1.674, 0.347, 13.717], [1.627, 2.932, 8.259], [8.802, 3.104, 6.738], [10.133, 9.556, 9.87], [5.395, 8.51, 7.242], [6.852, 3.969, 9.164], [9.177, 2.983, 10.488], [3.325, 6.447, 10.664], [9.749, 0.4, 6.729], [2.838, 5.842, 6.384], [2.537, 2.257, 9.452], [9.717, 6.099, 10.372], [9.473, 5.135, 11.669], [6.639, 9.308, 7.978], [1.596, 1.596, 6.038], [3.161, 3.073, 14.234], [2.412, 4.269, 6.099], [5.808, 7.314, 10.759], [7.034, 1.601, 10.327], [9.667, 7.594, 5.735], [8.064, 9.692, 5.22], [2.28, 6.653, 9.457], [0.899, 9.18, 8.98], [7.376, 5.182, 8.23], [8.599, 5.898, 9.166], [9.819, 3.066, 13.278], [5.231, 4.814, 11.265], [4.504, 6.487, 21.724], [4.174, 8.236, 23.535], [3.025, 9.987, 23.109], [6.983, 4.737, 23.488], [8.331, 8.223, 19.583], [9.427, 8.24, 23.532], [7.025, 9.99, 21.529], [2.179, 3.975, 15.168], [0.362, 1.237, 22.002], [8.257, 8.733, 14.757], [5.618, 4.736, 22.01], [3.569, 6.44, 18.188], [3.028, 2.986, 23.106], [1.73, 4.742, 23.485], [2.56, 3.95, 17.941], [7.031, 6.481, 21.527], [10.292, 2.954, 18.364], [7.194, 10.121, 19.4], [4.501, 2.987, 21.716], [4.5, 9.989, 21.724], [9.752, 6.49, 21.719], [1.729, 1.237, 23.475], [9.426, 4.742, 23.535], [2.017, 10.075, 19.427], [9.024, 1.6, 15.848], [8.281, 6.487, 23.112], [5.616, 1.239, 22.014], [9.424, 1.233, 23.53], [8.28, 2.988, 23.117], [6.979, 5.916, 14.432], [1.776, 2.991, 21.522], [1.614, 2.856, 19.32], [4.576, 8.21, 18.423], [7.032, 2.987, 21.531], [3.13, 8.332, 19.871], [9.752, 2.991, 21.727], [2.967, 1.312, 19.248], [9.856, 1.029, 17.731], [9.746, 9.987, 21.714], [6.985, 8.236, 23.481], [2.994, 5.401, 16.519], [1.776, 9.984, 21.522], [1.78, 6.486, 21.522], [6.963, 3.052, 19.35], [7.195, 6.456, 19.286], [4.17, 1.241, 23.535], [6.953, 8.877, 16.315], [3.028, 6.486, 23.11], [1.063, 1.658, 16.662], [9.976, 4.899, 18.014], [1.992, 6.618, 19.509], [5.837, 8.212, 19.956], [0.796, 4.827, 19.85], [0.519, 1.052, 19.822], [0.367, 4.741, 22.008], [9.937, 4.386, 16.029], [1.733, 8.239, 23.479], [8.715, 6.538, 17.603], [0.596, 8.148, 19.838], [8.279, 9.986, 23.111], [6.982, 1.241, 23.49], [9.814, 8.163, 18.16], [0.194, 0.47, 14.323], [4.172, 4.733, 23.53], [0.366, 8.24, 22.004], [5.614, 8.238, 22.01], [8.505, 9.72, 17.568], [5.902, 1.237, 19.881], [5.917, 4.822, 19.876], [8.345, 4.644, 19.186], [6.225, 7.217, 17.63], [5.84, 9.826, 17.868], [1.755, 8.835, 16.188], [8.289, 1.33, 19.054], [4.436, 2.36, 14.886], [2.409, 7.072, 15.646], [9.342, 6.52, 14.744], [7.658, 9.117, 11.023], [5.445, 8.062, 15.119], [3.155, 9.481, 17.597], [4.892, 10.325, 13.984], [3.199, 10.363, 10.611], [10.404, 8.245, 16.09], [0.838, 6.496, 17.857], [6.251, 3.021, 17.558], [8.583, 0.098, 14.254], [0.271, 2.666, 15.196], [6.733, 3.52, 15.342], [4.684, 5.408, 15.459], [2.264, 10.179, 12.36], [4.462, 1.426, 17.41], [6.724, 0.139, 15.453]]}, "run_times": ["melt and quench of 2 cells with the learned potential PET-MAD, 64 runs (164 atoms): 3,184 to 4,962 s each on 4 vCPUs (AMD EPYC, Intel Xeon).", "r²SCAN relaxation, 128 runs (164 atoms): 120 to 1,260 s each on 16 vCPUs (AMD EPYC, Intel Xeon).", "HSE06 single point, 4 runs (164 atoms): 461 to 1,024 s each on 16 vCPUs (AMD EPYC, Intel Xeon)."]}